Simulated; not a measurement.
{"formula": "Ca2La3Sn3", "space_group": "P6_3/mcm", "property": "a calculation that gave no result", "of": {"calculation": "magnetocrystalline anisotropy", "settings": {"functional": "r2SCAN", "self-consistent": false}}, "method": {"name": "magnetocrystalline anisotropy, for the crystal as relaxed in r²SCAN", "program": "dft"}, "notes": ["The remaining notes are on the crystal's structure and ground state.", "r²SCAN can give a metal moments that are too large, or that the real one lacks, and can choose the wrong order."], "caution": "The crystal's structure or ground state is in some doubt; see the notes after the results.", "structure": {"cell": {"a": 9.468, "c": 6.911}, "sites": [["Ca", "4d", "1/3", "2/3", 0], ["La", "6g", 0.2658, 0, 0.25], ["Sn", "6g", 0.6172, 0, 0.25]], "relaxed_in": "r²SCAN", "starting_structure": "a calculated one from the Alexandria database"}, "ground_state": {"method": "r²SCAN", "program": "dft", "energy_above_hull_meV_per_atom": 0, "magnetic_order": "ferromagnetic", "kind_of_order_is_decided_in_this_method": false}, "notes_on_the_results": {"notes": ["The anisotropy is not settled, since the spins' response to spin–orbit coupling could not be solved.", "The remaining notes are on the crystal's structure and ground state.", "The magnetic order is undecided, since a rougher run with opposed spins, which are slight within the atomic spheres, ended near or below parallel spins and wasn't followed up."]}, "run_times": {"this_calculation": ["r²SCAN single point with force-theorem magnetic anisotropy, stopped by an error (16 atoms, 96 k-points, spin-polarised): 90 s on 16 vCPUs (AMD EPYC)."]}}